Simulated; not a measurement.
{"formula": "CaNiP2O7", "space_group": "P-1", "property": "Bader charges", "method": {"name": "r²SCAN+U (U = 2.4 eV on Ni), with Bader's analysis of the density", "program": "our DFT code", "known_error": "In our tests on over 100 crystals, our DFT code's and VASP's mean charges of an element differed by 0.01 e in the median, and by about 0.3 e at most, in perchlorates, where our DFT code's match a calculation with all the electrons."}, "notes": ["Sites are numbered by element in the order of the structure's list, and are given only where an element's atoms differ by 0.05 e or more.", "A Bader charge is not an oxidation state: in a salt it's usually smaller, and in an alloy it also counts how the atoms share the space.", "Our own script averages the atoms' charges, and gives any maximum of the density on a bond between two like atoms of a non-metal or metalloid to those atoms.", "The remaining notes are on the crystal's structure and ground state.", "In our tests on oxides of divalent Mn or Ni, the gap in r²SCAN with a U was mostly too narrow, by up to 1.8 eV.", "r²SCAN+U can choose the wrong magnetic order, or give one to a crystal that really has none."], "values": {"mean_charges_e": {"Ca": 1.68, "Ni": 1.44, "P": 3.88, "O": -1.55}, "charges_of_unlike_sites_e": {"O1": -1.55, "O2": -1.56, "O3": -1.62, "O4": -1.54, "O5": -1.52, "O6": -1.54, "O7": -1.54}, "mean_basin_volumes_Å3": {"Ca": 12.2, "Ni": 9.3, "P": 2.7, "O": 13.9}}, "structure": {"cell": {"a": 6.399, "b": 6.511, "c": 6.576, "alpha": 66.28, "beta": 87.59, "gamma": 82.68}, "sites": [["Ca", "2i", 0.1356, 0.234, 0.3148], ["Ni", "2i", 0.3533, 0.4004, 0.7215], ["P", "2i", 0.1412, 0.7315, 0.2483], ["P", "2i", 0.3738, 0.8605, 0.8285], ["O", "2i", 0.0303, 0.3925, 0.7902], ["O", "2i", 0.0643, 0.8832, 0.3635], ["O", "2i", 0.2227, 0.8952, 0.0176], ["O", "2i", 0.2715, 0.7057, 0.7534], ["O", "2i", 0.3277, 0.5511, 0.3658], ["O", "2i", 0.3778, 0.1012, 0.6561], ["O", "2i", 0.4113, 0.2462, 0.0608]], "relaxed_in": "r²SCAN+U (U = 2.4 eV on Ni)", "starting_structure": "a measured one from the Crystallography Open Database"}, "ground_state": {"method": "r²SCAN+U", "program": "our DFT code", "energy_above_hull_meV_per_atom": 5, "magnetic_order": "antiferromagnetic"}, "run_times": {"this_property": ["Our DFT code, r²SCAN+U single point with Bader charges (44 atoms, 90 k-points, spin-polarised): 66 s on 16 vCPUs (AMD EPYC)."]}}